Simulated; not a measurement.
{"formula": "Sr4F9", "space_group": "I4/mmm", "property": "lattice thermal conductivity", "of": {"temperature_K": 300}, "method": {"name": "harmonic phonons by finite displacements in r²SCAN", "program": "Our DFT code for the forces and phonopy 4.13 for the interpolation, with our own scripts for the force constants and sums", "known_error": "In our tests of r²SCAN, 11 of 136 crystals with a measured structure had an imaginary mode, and in 7 crystals whose lowest mode was at 20i to 73i cm⁻¹, VASP's lay within 9 cm⁻¹ of it."}, "notes": ["Its magnetic state has less symmetry than its space group, as has any distortion that comes with it, which can split modes, and where it makes two kinds of one named point, the softer is listed.", "Wavevectors q are in the reciprocal axes of the conventional cell.", "The remaining notes are on the crystal's structure and ground state.", "Where the moments lie on non-metals, the gap in r²SCAN can be far narrower than a hybrid functional's.", "r²SCAN can choose the wrong magnetic order, or give one to a crystal that really has none."], "caution": "Some of these results are doubtful; see the notes after them.", "structure": {"cell": {"a": 5.844, "c": 11.56}, "sites": [["Sr", "4c", 0, 0.5, 0], ["Sr", "4e", 0, 0, 0.2415], ["F", "2a", 0, 0, 0], ["F", "16m", 0.2417, 0.2417, 0.3731]], "relaxed_in": "r²SCAN", "starting_structure": "a calculated one, made by putting other elements into a structure from the Materials Project or the Crystallography Open Database and relaxing it with the learned potential PET-OMat"}, "values": {"conductivity_W_per_m_K": null}, "ground_state": {"method": "r²SCAN", "program": "our DFT code", "energy_above_hull_meV_per_atom": 40, "magnetic_order": "ferromagnetic", "kind_of_order_is_decided_in_this_method": false}, "notes_on_the_results": {"notes": ["No conductivity was calculated, since the Boltzmann equation needs every phonon to be real.", "With so small a gap the electrons are smeared by 0.15 eV, as a metal's are, which can put some of them across it.", "There are imaginary modes at 5 of the 5 wavevectors that were calculated. The lowest calculated mode is 174i cm⁻¹ at q = (1/2, 1/2, 0). It has 78% of its kinetic energy on F and 22% on Sr. F moves furthest. So the crystal would distort at 0 K, unless zero-point motion prevents it. Heat can make such a structure stable, which harmonic phonons can't show.", "The remaining notes are on the crystal's structure and ground state.", "A distortion to a lower symmetry strains the crystal by up to 1.7% and shifts atoms by up to 0.06 Å, which is averaged out in the structure that is given."]}, "run_times": {"this_property": ["Our DFT code, r²SCAN single point, 58 runs (spin-polarised): from 22 s (13 atoms, 256 k-points) to 3.6 min (26 atoms, 128 k-points) on 16 vCPUs, summing to 96 min.", "phonopy, phonon spectrum and thermal properties from given force constants (13 atoms): 2 s on 4 vCPUs (Intel Xeon).", "phonopy, phonon density of states from given force constants (13 atoms): 2 s on 4 vCPUs (Intel Xeon).", "Together these used 26 vCPU-hours."]}}